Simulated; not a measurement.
{"formula": "GaPO3Se", "space_group": "P1", "property": "refractive index and optical absorption", "method": {"name": "r²SCAN by independent particles, moved to HSE06's gap, without excitons, local fields, phonons or spin–orbit coupling", "program": "dft", "known_error": "In our tests on 54 crystals with direct gaps over 1.2 eV, it missed the refractive index measured below the gap by 3% on average, while Abbe numbers were about a quarter too high, and absorption near the edge was often only half the measured."}, "notes": ["Local fields, which are strong in a molecule or a molecular ion, would lower the index most along its bonds, and can halve the birefringence.", "The remaining notes are on the crystal's structure and ground state.", "The gap in r²SCAN is typically 20 to 30% too narrow, by our tests."], "structure": {"cell": {"a": 4.867, "b": 5.015, "c": 5.562, "alpha": 112.66, "beta": 92.83, "gamma": 117.77}, "sites": [["Ga", "1a", 0, 0, 0], ["P", "1a", 0.7417, 0.4893, 0.2334], ["O", "1a", 0.4077, 0.2662, 0.2543], ["O", "1a", 0.7333, 0.7458, 0.1519], ["O", "1a", 0.8538, 0.2857, 0.0233], ["Se", "1a", 0.1256, 0.7389, 0.6113]], "relaxed_in": "r²SCAN", "starting_structure": "a calculated one from the Open Quantum Materials Database"}, "values": {"refractive_index_at_long_wavelengths": 1.81, "electronic_permittivity": 3.29, "refractive_index_at_589_nm": 1.85, "refractive_index_at_589_nm_by_polarisation": {"at 27° from b": 1.71, "at 4° from a": 1.83, "nearly perpendicular to the ab plane": 2.0}, "birefringence_at_long_wavelengths": 0.262, "birefringence_at_589_nm": 0.291, "abbe_number": 33, "onset_of_direct_absorption_at_1_per_μm_eV": 4.9, "onset_above_band_gap_eV": 0.61, "onset_of_direct_absorption_at_10_per_μm_eV": 6.07, "direct_absorption_at_589_nm_per_μm": 0, "efficiency_of_an_ideal_solar_cell_0.5_μm_thick_by_direct_absorption_percent": 0.0}, "ground_state": {"method": "r²SCAN", "program": "dft", "energy_above_hull_meV_per_atom": 87, "magnetic_order": "none"}, "notes_on_the_results": {"notes": ["Every transition is moved up by 0.78 eV, which makes the least direct gap 4.36 eV, as in HSE06. The band gap in HSE06 is 4.29 eV, and without phonons nothing is absorbed between the two.", "The transition across r²SCAN's least direct gap, at Γ, is weak: its Kane energy 2|p|²/m is 0.49 eV, as a mean over polarisations. The first transition at that point whose mean Kane energy is 1 eV or more lies 1.45 eV higher.", "Direct absorption that is under 1 per μm, but can still matter in a thick piece, begins at the least direct gap of 4.36 eV.", "Some polarisation reaches 1 per μm at 4.41 eV, and at 5.40 eV all of them do, a spread of 0.99 eV. The first polarisation lies at 34° from b and the last at 16° from a, 82° apart.", "Up to 11 eV, the mean ε₂, smoothed by 0.1 eV, has peaks of 4.5 at 6.7 eV, 5.4 at 7.7 eV, 4.6 at 8.8 eV and 3.4 at 9.8 eV.", "The onsets share the error of HSE06's gap. In our tests on crystals other than halides to which it gave 4 to 6 eV, HSE06 missed 14 measured band gaps by 0.4 eV on average, nearly always too narrow, and 28 edges of absorption by as much, either way."]}, "run_times": {"this_property": ["HSE06 single point with band energies (6 atoms, 60 k-points, bands at 6 k-points): 12 s on 16 vCPUs (AMD EPYC).", "r²SCAN single point with independent-particle optics (6 atoms, 180 k-points, 48 bands, k·p interpolation between the k-points): 40 s on 4 vCPUs (AMD EPYC).", "r²SCAN single point with independent-particle optics (6 atoms, 180 k-points, 1 k-point for the optics, 13 empty bands): 22 s on 4 vCPUs (AMD EPYC).", "Together these used 7.3 vCPU-minutes."]}}